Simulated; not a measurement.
{"formula": "RbPuSe4", "space_group": "P4/nbm", "property": "altermagnetism and spin splitting", "method": {"name": "r²SCAN+rVV10", "program": "dft", "known_error": "Its classing of a given order agreed with a second analysis for all 137 antiferromagnets in our tests, so it is as sure as the calculated order and structure."}, "notes": ["These values belong to the calculated collinear order, which may well not be the real one, and another order would have others.", "In the calculated order, spins are opposed in half of the Pu–Pu pairs at 4.47 Å and in half at 6.32 Å. The real crystal's pattern can be another.", "The values leave out spin–orbit coupling.", "The remaining notes are on the crystal's structure and ground state.", "A partly filled 5f shell has several states in r²SCAN, and a calculation can end in one that is up to 0.1 eV per atom above the lowest, with another gap and another ranking of the magnetic orders.", "The moments on plutonium are the spins alone, without the orbital moment, which opposes the spin and is usually as large or larger. The real moments on plutonium, and their order, may be quite different, or they may vanish. With five 5f electrons plutonium's real moment is about 1 μB at most, and with six it is zero, so a larger spin here doesn't mean a larger real moment.", "r²SCAN puts the filled 5f levels of plutonium too high and the empty ones too low, so the real gap may be much wider than r²SCAN's.", "The ground state's band edges weren't searched for again with spin–orbit coupling, so its gap with that may be too wide. The ground state's two gaps alone don't show whether spin–orbit coupling has inverted the bands.", "With spin–orbit coupling a gap in r²SCAN+rVV10 is usually too narrow, unless the bands are inverted, so it needn't be nearer the real one than the gap without.", "r²SCAN+rVV10 can choose the wrong magnetic order, or give one to a crystal that really has none."], "caution": "The crystal's structure or ground state is in some doubt; see the notes after the results.", "structure": {"origin_choice": 2, "cell": {"a": 6.322, "c": 8.553}, "sites": [["Rb", "2a", 0.25, 0.25, 0], ["Pu", "2b", 0.25, 0.25, 0.5], ["Se", "8m", 0.1158, 0.8842, 0.296]], "relaxed_in": "r²SCAN+rVV10", "starting_structure": "a calculated one from the Alexandria database"}, "values": {"is_altermagnet": false, "largest_spin_moment_within_a_sphere_μB": 4.82}, "ground_state": {"method": "r²SCAN+rVV10", "program": "dft", "energy_above_hull_meV_per_atom": 11, "magnetic_order": "antiferromagnetic"}, "notes_on_the_results": {"notes": ["It isn't an altermagnet, since a translation takes one spin's atoms to the other's, which makes the two spins' bands the same at every k-point. None of the orders that were searched is one.", "The remaining notes are on the crystal's structure and ground state.", "In its magnetic order, a distortion shifts atoms by up to 0.02 Å, which is averaged out in the structure that is given."]}}